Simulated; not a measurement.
{"formula": "MoPt12Zn3", "space_group": "P4/mmm", "property": "orbital make-up of the electronic states", "method": {"name": "r²SCAN, with Löwdin's projections of the states", "program": "our DFT code", "known_error": "In our tests on 61 crystals, our DFT code and VASP agreed within 0.05 eV on a centre and 1 point on a share nine times in ten, but another choice of orbitals often changes a share by 10 to 60% of itself, and typically moves a centre by 0.1 eV, or by 0.3 for an early metal's d and 0.7 for a metal's p."}, "notes": ["Our DFT code projects the states on free atoms' orbitals, made orthogonal by Löwdin's method, and our own script averages over energy, so counts and shares are approximate.", "A shell's centre is the mean energy of the middle 80% of its filled states, over all its element's atoms, and its marks are the means around their 10% and 90% points. Its count includes its share of the bonds, so a formally empty shell has one too.", "In our tests against measurement (in arXiv:1505.05245 and arXiv:2007.11150), r²SCAN put the d states of Zn and Cd 1.6 to 3.2 eV too high.", "Energies are from the Fermi level, and states are counted down to −12 eV, or −17 for Mo 4d and Zn 3d. A shell may have gaps between its marks, so its centre is a mean and needn't be a level. Weight in a distant band can pull a mark far out, and the centre too.", "Densities of states are of both spins, and are converged to about 5%, except beside narrow peaks and in dips. Those at the Fermi level are averaged over about 0.1 eV, so beside a steep edge they take in its tail.", "The rest of the states lies in shells that aren't named, such as most elements' outer s, or in no orbital, as between the atoms. Most metals' empty p shells aren't projected on, so their neighbours' counts and shares take in part of that weight.", "These states are calculated without spin–orbit coupling, which would split Pt 5d."], "caution": "The crystal's structure or ground state is in some doubt; see the notes after the results.", "values": {"filled_shells": {"Mo 4d": {"electrons_per_atom": 5.1, "centre_eV": -3.59, "lower_mark_eV": -6.7, "upper_mark_eV": -0.5}, "Pt 5d": {"electrons_per_atom": 9.0, "centre_eV": -3.53, "lower_mark_eV": -6.3, "upper_mark_eV": -1.1}, "Zn 3d": {"electrons_per_atom": 10.0, "centre_eV": -7.1, "lower_mark_eV": -7.5, "upper_mark_eV": -5.8}}, "states_at_the_fermi_level_per_eV_per_atom": 0.81, "mean_states_per_eV_per_atom_in_ranges_from_the_fermi_level": {"−1.5 to 0 eV": 0.89, "−0.3 to 0 eV": 0.77, "0 to 0.3 eV": 0.68, "0 to 1.5 eV": 0.53}, "shares_at_the_fermi_level_percent": {"Pt 5d": 77, "Mo 4d": 10, "the rest": 13}, "states_at_the_fermi_level_per_eV_per_atom_of_its_element": {"Mo 4d": 1.27, "Pt 5d": 0.82, "Zn 3d": 0.013}}, "structure": {"cell": {"a": 3.905, "c": 15.615}, "sites": [["Mo", "1a", 0, 0, 0], ["Pt", "1c", 0.5, 0.5, 0], ["Pt", "1d", 0.5, 0.5, 0.5], ["Pt", "2h", 0.5, 0.5, 0.2499], ["Pt", "4i", 0, 0.5, 0.1238], ["Pt", "4i", 0, 0.5, 0.3758], ["Zn", "1b", 0, 0, 0.5], ["Zn", "2g", 0, 0, 0.2551]], "relaxed_in": "r²SCAN", "starting_structure": "a calculated one from the Alexandria database"}, "ground_state": {"method": "r²SCAN", "program": "our DFT code", "energy_above_hull_meV_per_atom": 3, "magnetic_order": "ferromagnetic", "kind_of_order_is_decided_in_this_method": false}, "notes_on_the_results": {"notes": ["Within 1.5 eV of the Fermi level the density of states, per eV and atom and averaged over about 0.1 eV, is highest (1.39) at the lower end of that range. Within 1.5 eV of the Fermi level it is lowest (0.39) at the upper end of that range.", "The remaining notes are on the crystal's structure and ground state.", "The magnetic order is undecided, since the lowest states are too close to rank with confidence. DFT often gives a metal weak moments that the real one lacks, so this one's may not be real."]}, "run_times": {"this_property": ["Our DFT code, r²SCAN single point with density of states (16 atoms, 243 k-points, 1,445-point k-mesh for the density of states, spin-polarised): 1.9 min on 16 vCPUs (Intel Xeon)."]}}